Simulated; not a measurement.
{"formula": "CrF3", "space_group": "R-3c", "property": "pair of antisites", "of": {"defect": "Cr and F on each other's sites", "charge": 0}, "method": {"name": "r²SCAN+U (U = 1 eV on Cr) supercell, relaxed in a fixed cell", "program": "dft", "known_error": "It wasn't checked against measurement; in our tests larger cells changed it by up to 0.52 eV, and may change it by more where the two atoms aren't neighbours or leave their sites."}, "notes": ["DFT relaxed at least one pair, and any others may have been relaxed only by a learned potential (PET-OMat).", "Only the neutral defect was calculated, though in a crystal with a gap a charged one may cost less.", "The remaining notes are on the crystal's structure and ground state.", "In our tests on five chlorides and bromides, the gap in r²SCAN with a U was up to 1.5 eV too narrow. We have tested no fluoride, whose gap may be several eV too narrow.", "r²SCAN+U can choose the wrong magnetic order, or give one to a crystal that really has none."], "caution": "Some of these results are doubtful; see the notes after them.", "values": {"energy_to_exchange_two_nearby_atoms_eV": null}, "structure": {"cell": {"a": 4.916, "c": 13.296}, "sites": [["Cr", "6b", 0, 0, 0], ["F", "18e", 0.3685, 0, 0.25]], "relaxed_in": "r²SCAN+U (U = 1 eV on Cr)", "starting_structure": "a measured one from the Crystallography Open Database"}, "ground_state": {"method": "r²SCAN+U", "program": "dft", "energy_above_hull_meV_per_atom": 0, "magnetic_order": "antiferromagnetic"}, "notes_on_the_results": {"notes": ["Its energy isn't settled. No pair that was calculated stays exchanged: on relaxing, an atom goes back to its own site.", "The remaining notes are on the crystal's structure and ground state.", "In rougher runs, whose k-points may differ, another magnetic order lies only 2.6 meV per Cr above the one that is given, and has a gap in r²SCAN+U that is about 0.5 eV narrower."]}, "run_times": {"this_property": ["The learned potential PET-OMat, relaxations of a supercell with an antisite pair, 2 runs (104 atoms): 59 s (1 defect position) and 1.8 min (2 defect positions) on 16 vCPUs.", "r²SCAN+U relaxation in a fixed cell, 4 runs (104 atoms, 2×2×2 k-mesh, spin-polarised): from 95 s (2 steps) to 16 min (39 steps) on 16 vCPUs (AMD EPYC), summing to 39 min.", "r²SCAN+U single point, 4 runs (spin-polarised): from 13 s (8 atoms, 351 k-points) to 79 s (104 atoms, 2×2×2 k-mesh) on 16 vCPUs (AMD EPYC), summing to 3.8 min.", "r²SCAN+U single point (8 atoms, 104 k-points, spin-polarised): 9 s on 4 vCPUs (AMD EPYC).", "Together these used 12 vCPU-hours.", "Its runs, timed or not, include those on the perfect crystal."]}}